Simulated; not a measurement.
{"formula": "ErNiGe3", "space_group": "Cmmm", "property": "optical response and colour of a metal", "method": {"name": "r²SCAN", "program": "our DFT code", "known_error": "In our tests on 21 metals, its reflectance near 633 nm missed the measured one by 4 percentage points in the median, but by 19 to 28 in copper, TiN and AuAl₂, and in an earlier test by 38 in VN."}, "notes": ["The spectrum is that of independent particles, without local fields or spin–orbit coupling. The free electrons' damping isn't calculated, but taken as 0.1 eV. The transitions between bands are smeared by 0.1 eV, and their lifetimes, which would smooth peaks and dips, are left out.", "A reflectance is a flat surface's at normal incidence, and the colour is that of its mirror reflection in daylight. They and ε are means over polarisations. The film is free-standing and has that mean ε, and the sunlight is AM1.5G. The sphere is far smaller than the wavelength, and a value for a range is a mean over photon energy.", "The 4f electrons of Er are held in the core, so every transition from or to them is missing.", "The lowest plasmon is taken as the first energy at which ε₁ rises through zero with an ε₂ under 2, or under 5 if that zero is sharp. The strongest peak of energy loss can lie far higher. Over 8 eV ε₁ often grazes zero, so the plasmon can be many eV wide, and another zero could have counted. Its energy hasn't been tested against measurement.", "The remaining notes are on the crystal's structure and ground state.", "Er is calculated as trivalent, with its 4f electrons held in the core, so their moment and levels are left out. Its PAW file is pslibrary's, regenerated with an added f projector that was set by agreement with VASP."], "values": {"unscreened_plasma_energy_of_free_electrons_eV": 4.25, "least_unscreened_plasma_energy_over_polarisations_eV": 2.56, "polarisation_of_plasmon_and_onset": "along a", "lowest_plasmon_eV": 16.75, "interband_onset_eV": null, "reflectance_percent": {"450 nm": 51, "550 nm": 54, "633 nm": 57, "650 nm": 57}, "permittivity_at_633_nm": {"ε1": 1.7, "ε2": 22}, "interband_ε2": {"0.5 eV": 31, "0.75 eV": 27, "1 eV": 21, "1.25 eV": 26, "1.5 eV": 25, "2 eV": 21, "3 eV": 15, "5 eV": 11}, "colour_CIELAB": {"L*": 79, "a*": 0, "b*": 4, "C*": 4}, "sunlight_absorbed_by_an_opaque_piece_percent": 44, "daylight_through_a_10_nm_film_percent": 21, "width_of_hyperbolic_range_eV": 0.0, "absorption_of_a_small_sphere_in_water_um2_per_um3": {"400 to 700 nm": 14, "700 to 1350 nm": 4.2}, "mean_interband_ε2_from_800_to_2500_nm": 26}, "structure": {"cell": {"a": 4.053, "b": 21.402, "c": 4.043}, "sites": [["Er", "4i", 0, 0.1684, 0], ["Ni", "4j", 0, 0.3892, 0.5], ["Ge", "4i", 0, 0.4426, 0], ["Ge", "4j", 0, 0.0576, 0.5], ["Ge", "4j", 0, 0.2834, 0.5]], "relaxed_in": "r²SCAN", "starting_structure": "a calculated one from the Materials Project"}, "ground_state": {"method": "r²SCAN", "program": "our DFT code", "energy_above_hull_meV_per_atom": 0, "magnetic_order_without_4f_moments": "none"}, "notes_on_the_results": {"notes": ["The free electrons' plasma energy is 4.25 eV (5.0 along a, 2.6 along b and 4.7 along c). The plasmon is given for light polarised along a, where the crystal conducts best. That polarisation's ε₁ first rises through zero at 1.05 eV, but with an ε₂ of 27 that is too damped to count as a plasmon. The lowest zero that is sharp, or has little loss, is the plasmon at 16.75 eV.", "For light polarised along a, the ε₂ of the transitions between bands is already over 1 at 0.3 eV, the lowest energy that is looked at, so no onset is given. A clear window, in which it stays under 1 just above the plasmon, is looked for only where the plasmon lies under 5 eV.", "At 633 nm, by axis, ε is −4.4 + 22i along a, 15 + 23i along b and −5.0 + 23i along c. Depending on the polarisation, it reflects 59% along a, 51% along b and 60% along c, a contrast of 10 points by the unrounded values.", "The absorption of a small sphere of it in water has no strong, clear peak between 0.5 and 5 eV, but rises to 48 μm² per μm³ by 5 eV. The sphere's plasmon needs ε₁ near −3.5 and a small ε₂.", "From 1.55 eV to 3.10 eV, ε₁ is negative for one polarisation and positive for another, and that is the widest of several such stretches. But to count as hyperbolic it has to be larger in size than ε₂ in both, and no such range is 0.05 eV wide. Within that stretch it comes nearest at 2.44 eV, where ε is −0.76 + 17i along a, 7.9 + 25i along b and −4.4 + 16i along c."]}, "run_times": {"this_property": ["Our DFT code, r²SCAN single point with independent-particle optics (10 atoms, 324 k-points, 72 empty bands): 28 min on 4 vCPUs (AMD EPYC)."]}}